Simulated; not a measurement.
{"title": "Diffusion of C through TiAl, as an interstitial", "series": ["C in intermetallic compounds, between the sites", "Light impurities in TiAl, between the sites"], "method": "Plane-wave PAW DFT in VASP 6.6.1, in a neutral periodic cell of the ideal crystal, of fixed size, with no spin–orbit coupling. The supercells have no spin, though PBEsol tested the guest's main structures for a moment. The learned potentials PET-MAD-S 1.6 and PET-OMat-S 1.0 proposed structures and shaped the optimiser's steps, and give none of the values. r²SCAN relaxed them with quicker settings: a coarse 2×2×2 k-mesh, a smearing of 0.2 eV, a cutoff of 400 eV, and softer PAW datasets, some with fewer semicore shells. Those also gave the guest's force constants, by central differences with the host held still. Its final energies are single points at 500 eV, with the recommended or harder datasets, on a 5×5×4 mesh in the coarse mesh's density (Harris's energy), extrapolated from a smearing of 0.1 eV to none. For those each structure was given any symmetry that it had within 0.1 Å, and stretched to those datasets' lattice, which was relaxed at 800 eV. r²SCAN+rVV10, PBEsol and RPBE gave single points at those structures on the coarse mesh, stretched to each one's own lattice (for r²SCAN+rVV10 only to first order, by the pressure), and take r²SCAN's correction for the mesh and its force constants. Each relaxed its own gases and elements.", "search": "Between them the potentials found 7 forms and tried 64 paths. r²SCAN's runs on those that could matter numbered 7 for single points, 4 for relaxations and 2 for searches for saddles. Each new saddle that converged was followed down to its ends. Twenty random cases were searched again, harder and from another seed but with the same potentials. They gave no path that was over 0.02 eV (1%) lower. The guest may push out a host atom that stays near, but the crystal has no other defect. In a real film, grain boundaries are often much faster than the lattice.", "definitions": "A migration barrier is the highest saddle of the lowest path found on which the guest can travel without end in those directions, over its lowest form. Directions are on the conventional cell's three axes. The diffusivity is a lone interstitial's, from harmonic transition-state theory for each hop found, summed over the crystal's network of them. It counts only the guest's own vibrations, and leaves out the host's, tunnelling, recrossing, expansion, melting and changes of phase. The theory fails where a barrier is under a few kT, and an error of 0.1 eV is 0.75 decades at 400 °C. The activation energy and D₀ are those of the tangent to ln D against 1/kT. The permeability is the interstitials' steady flux times a film's thickness, with 1 bar of each named gas on one side and no guest on the other. It assumes a dilute solution, surfaces in equilibrium with the gases, and that no compound of the guest forms, so under a reactive gas it's only a coefficient, to be scaled down to the guest's real activity. A relaxation volume is the defect's swelling of the crystal at a fixed shape: the rise in the cell's pressure times its volume, over the bulk modulus for an even scaling of the perfect crystal. A free crystal's can differ much where the crystal is anisotropic or its atoms shift under pressure, and a small one even in sign. The strain energy is roughly what the even swelling would release, and hasn't been taken off.", "known_errors": "The main method was set against measurements of B, C, N or O in compounds: 1 of its activation energies was off by 8% (0.17 eV too high). That had too few cases for a verdict. Any other quantity here is unchecked. In tests, a still finer mesh moved barriers by up to 0.04 eV (3%) in eight cases, harder datasets at 600 eV by up to 0.01 eV (1%) in six, and a self-consistent density by as much in five. The fine mesh's own correction can be 0.2 eV (about 10%), so the path that the coarse one chose may not be quite the lowest. The cell's size wasn't tested. Relaxation volumes come from the coarse mesh, and were up to 12% off for five interstitials, and probably about 20% for copper's vacancy, though one doubtful test gave 50%. A hop that seemed to lie well under the highest had only one single point, which can miss its top.", "doubts": ["In tests with spin in another program, r²SCAN gave this crystal moments, alone or around a vacancy, which are probably an error of that functional. These runs leave them out."], "host": {"name": "TiAl", "structure": "CuAu type", "space_group": "P4/mmm (123)", "r²SCAN lattice constants, Å": [2.812, 2.812, 4.065], "r²SCAN bulk modulus, under a uniform stretch with no relaxation, GPa": 121, "supercell": "96 sites, about 11 Å or more from their images", "formation energy, eV per atom": {"r²SCAN": -0.45, "r²SCAN+rVV10": -0.45, "PBEsol": -0.41, "RPBE": -0.4}, "r²SCAN mean Bader charges, e": {"Ti": 0.76, "Al": -0.76}}, "traps": "In r²SCAN, the Al vacancy binds this guest by 0.20 eV. Such traps lower the effective diffusivity, but not the steady permeation by interstitials.", "values": {"migration barrier within the (0 0 1) plane, eV": {"static": {"r²SCAN": 2.53, "r²SCAN+rVV10": 2.53, "PBEsol": 2.49, "RPBE": 2.34}, "with zero-point energies": {"r²SCAN": 2.49, "r²SCAN+rVV10": 2.5, "PBEsol": 2.45, "RPBE": 2.3}}, "migration barrier in all three dimensions, eV": {"static": {"r²SCAN": 2.69, "r²SCAN+rVV10": 2.71, "PBEsol": 2.61, "RPBE": 2.46}, "with zero-point energies": {"r²SCAN": 2.65, "r²SCAN+rVV10": 2.67, "PBEsol": 2.56, "RPBE": 2.42}}, "agreement": "r²SCAN, r²SCAN+rVV10, PBEsol and RPBE put the lowest static barrier from 2.34 to 2.53 eV, a spread of 8% of r²SCAN's value.", "diffusivity in the fastest direction": {"direction, in r²SCAN at 400 °C": "within the (0 0 1) plane", "log₁₀ D, with D in m²/s": {"100 °C": {"r²SCAN": -40.1, "r²SCAN+rVV10": -40.2, "PBEsol": -39.6, "RPBE": -37.5}, "400 °C": {"r²SCAN": -24.9, "r²SCAN+rVV10": -24.9, "PBEsol": -24.5, "RPBE": -23.4}, "800 °C": {"r²SCAN": -17.7, "r²SCAN+rVV10": -17.7, "PBEsol": -17.3, "RPBE": -16.6}}, "activation energy at 400 °C, eV": {"r²SCAN": 2.56, "r²SCAN+rVV10": 2.56, "PBEsol": 2.53, "RPBE": 2.38}, "log₁₀ D₀ at 400 °C, with D₀ in m²/s": {"r²SCAN": -5.7, "r²SCAN+rVV10": -5.8, "PBEsol": -5.5, "RPBE": -5.5}}, "diffusivity in the slowest direction": {"direction, in r²SCAN at 400 °C": "along [0 0 1]", "log₁₀ D, with D in m²/s": {"100 °C": {"r²SCAN": -41.3, "r²SCAN+rVV10": -41.6, "PBEsol": -40.2, "RPBE": -38.2}, "400 °C": {"r²SCAN": -25.2, "r²SCAN+rVV10": -25.3, "PBEsol": -24.5, "RPBE": -23.4}, "800 °C": {"r²SCAN": -17.7, "r²SCAN+rVV10": -17.8, "PBEsol": -17.4, "RPBE": -16.7}}, "activation energy at 400 °C, eV": {"r²SCAN": 2.69, "r²SCAN+rVV10": 2.7, "PBEsol": 2.6, "RPBE": 2.45}, "log₁₀ D₀ at 400 °C, with D₀ in m²/s": {"r²SCAN": -5.1, "r²SCAN+rVV10": -5.1, "PBEsol": -5.1, "RPBE": -5.1}}, "log₁₀ of the permeability in the fastest direction, in atoms m⁻¹ s⁻¹": {"under CH₄ and H₂": {"100 °C": {"r²SCAN": -8.9, "r²SCAN+rVV10": -7.4, "PBEsol": -8.0, "RPBE": -9.3}, "400 °C": {"r²SCAN": 7.4, "r²SCAN+rVV10": 8.2, "PBEsol": 8.0, "RPBE": 7.3}, "800 °C": {"r²SCAN": 15.4, "r²SCAN+rVV10": 15.9, "PBEsol": 15.8, "RPBE": 15.4}}}}, "the lowest form, in r²SCAN": {"form": "The guest lies 1.99 Å from the nearest site, which is one of Ti.", "guest's nearest atoms' distances, Å": {"Al": [2.05, 2.05], "Ti": [2.07, 2.07, 2.07, 2.07]}, "guest's Bader charge, e": -2.64, "guest's Bader volume, Å³": 15.0, "quanta of the guest's vibrations, meV": [75, 78, 78], "relaxation volume, Å³": 5.6, "strain energy of the fixed cell, eV": 0.01, "atoms around the guest (x y z from it, Å)": "Al 0.00 0.00 2.05; Al 0.00 0.00 -2.05; Ti -1.46 -1.46 0.00; Ti -1.46 1.46 0.00; Ti 1.46 -1.46 0.00; Ti 1.46 1.46 0.00; Al -2.84 0.00 2.04; Al 2.84 0.00 2.04; Al 0.00 2.84 2.04; Al 0.00 -2.84 2.04; Al -2.84 0.00 -2.04; Al 2.84 0.00 -2.04; Al 0.00 2.84 -2.04; Al 0.00 -2.84 -2.04"}, "the highest saddle for travel within the (0 0 1) plane, in r²SCAN": {"on a hop in which": "the guest moves 1.41 Å", "form": "The guest lies 1.52 Å from the nearest site, which is one of Al.", "guest's nearest atoms' distances, Å": {"Al": [1.9, 1.9], "Ti": [2.1, 2.1]}, "guest's Bader charge, e": -2.59, "guest's Bader volume, Å³": 15.7, "quanta of the guest's vibrations across the path, meV": [56, 96], "relaxation volume, Å³": 7.5, "strain energy of the fixed cell, eV": 0.01, "atoms around the guest (x y z from it, Å)": "Al 0.66 1.79 0.00; Al 0.66 -1.79 0.00; Ti -0.81 0.00 -1.94; Ti -0.81 0.00 1.94; Ti 1.87 0.00 -1.80; Ti 1.87 0.00 1.80; Al -2.24 1.45 0.00; Al -2.24 -1.45 0.00"}, "the highest saddle for travel in all three dimensions, in r²SCAN": {"on a hop in which": "the guest moves 2.84 Å", "form": "The guest lies 1.4 Å from the nearest site, which is one of Ti.", "guest's nearest atoms' distances, Å": {"Al": [1.89, 2.3, 2.3], "Ti": [1.89, 2.19, 2.19]}, "guest's Bader charge, e": -2.49, "guest's Bader volume, Å³": 15.4, "quanta of the guest's vibrations across the path, meV": [39, 108], "relaxation volume, Å³": 9.5, "strain energy of the fixed cell, eV": 0.02, "atoms around the guest (x y z from it, Å)": "Al 0.92 0.92 -1.36; Ti -0.98 -0.98 1.28; Ti -0.56 1.92 0.90; Ti 1.92 -0.56 0.90; Al -1.99 0.56 -1.00; Al 0.56 -1.99 -1.00; Al 0.69 0.69 3.06; Al -2.17 -2.17 -1.02; Ti 2.19 2.19 0.99; Ti -0.71 -0.71 -3.19"}, "path": {"about": "These hops can be repeated without end, with any steps between forms that differ by under 0.35 Å, which are taken to have no barrier and aren't listed. Energies here are r²SCAN's with the quicker settings, which can be 0.1 eV or more off, over form A, which is the lowest. A form with no energy wasn't fully relaxed in DFT, and its shape may be a learned potential's. A is in none of these hops, so the barrier includes their forms' height over it, and reaching them from A may cost more.", "forms": {"A": {"energy, eV": 0.0, "form": "The guest lies 1.99 Å from the nearest site, which is one of Ti.", "guest's nearest atoms' distances, Å": {"Al": [2.05, 2.05], "Ti": [2.07, 2.07, 2.07, 2.07]}}, "B": {"energy, eV": 1.7, "form": "The guest lies 1.99 Å from the nearest site, which is one of Al.", "guest's nearest atoms' distances, Å": {"Ti": [2.03, 2.03], "Al": [2.05, 2.05, 2.05, 2.05]}}, "C": {"energy, eV": 2.26, "form": "The guest lies 1.41 Å from the nearest site, which is one of Al.", "guest's nearest atoms' distances, Å": {"Al": [1.86, 1.86], "Ti": [2.19, 2.19, 2.19, 2.19]}}}, "hops": [{"from": "B", "to": "C", "in which": "the guest moves 1.41 Å", "top, eV": 2.54}, {"from": "C", "to": "B", "in which": "the guest moves 1.41 Å", "top, eV": 2.54}]}, "run_times": ["a perfect crystal, relaxed in r²SCAN in VASP, 5 runs (1 to 2 atoms): 39 to 251 s each on 32 vCPUs (AMD EPYC).", "a perfect crystal, relaxed in PBEsol in VASP, 4 runs (1 to 2 atoms): 27 to 151 s each on 32 vCPUs (AMD EPYC, Intel Xeon).", "a perfect crystal, relaxed in RPBE in VASP, 4 runs (1 to 2 atoms): 27 to 138 s each on 32 vCPUs (AMD EPYC, Intel Xeon).", "a perfect crystal, relaxed in r²SCAN+rVV10 in VASP, 4 runs (1 to 2 atoms): 52 to 262 s each on 32 vCPUs (AMD EPYC).", "a reference gas, relaxed in r²SCAN in VASP, with its vibrations, 2 runs (2 to 5 atoms): 197 to 443 s each on 16 vCPUs (AMD EPYC).", "a reference gas, relaxed in PBEsol in VASP, with its vibrations, 2 runs (2 to 5 atoms): 195 to 223 s each on 16 vCPUs (AMD EPYC).", "a reference gas, relaxed in RPBE in VASP, with its vibrations, 2 runs (2 to 5 atoms): 90 to 269 s each on 16 vCPUs (AMD EPYC, Intel Xeon).", "a reference gas, relaxed in r²SCAN+rVV10 in VASP, with its vibrations, 2 runs (2 to 5 atoms): 550 to 2,214 s each on 16 vCPUs (AMD EPYC).", "single points in r²SCAN and r²SCAN+rVV10 in VASP, with Bader charges by critic2, and r²SCAN's levels on the fine mesh, 4 runs (96 to 97 atoms): 2,918 to 5,183 s each on 32 vCPUs (AMD EPYC).", "a PBEsol single point in VASP, on the coarse mesh, 4 runs (96 to 97 atoms): 402 to 712 s each on 16 vCPUs (AMD EPYC).", "a RPBE single point in VASP, on the coarse mesh, 4 runs (96 to 97 atoms): 563 to 931 s each on 16 vCPUs (AMD EPYC, Intel Xeon).", "a search for forms and paths with the learned potential PET-MAD-S 1.6, which only proposes structures (97 atoms): 936 s on 8 vCPUs (AMD EPYC).", "a search for forms and paths with the learned potential PET-OMat-S 1.0, which only proposes structures (97 atoms): 378 s on 8 vCPUs (AMD EPYC).", "the choice of the next runs, with any further paths from the learned potential PET-MAD-S 1.6, 5 runs: 2 to 42 s each on 4 vCPUs (AMD EPYC).", "a r²SCAN single point in VASP, to screen a proposed structure, 7 runs (97 atoms): 464 to 2,253 s each on 16 vCPUs (AMD EPYC, Intel Xeon).", "a r²SCAN relaxation in VASP, with the guest's force constants, 4 runs (97 atoms): 1,495 to 3,297 s each on 32 vCPUs (AMD EPYC, Intel Xeon).", "a r²SCAN search for a saddle in VASP, with the guest's force constants and a descent to its ends, 2 runs (97 atoms): 3,581 to 7,586 s each on 32 vCPUs (AMD EPYC, Intel Xeon).", "PBEsol single points in VASP, with and without spin, 2 runs (97 atoms): 1,795 to 1,796 s each on 16 vCPUs (AMD EPYC, Intel Xeon)."]}